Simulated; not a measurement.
{"series": "on several surfaces: first Zr(NMe₂)₄ binds at X–H and loses NMe₂ as HNMe₂; and in this step H₂O replaces the grafted group's NMe₂ with OH, releasing HNMe₂", "what_changes": "the surface", "about": "These values are gathered from the members' own records, and the series may have further members that aren't given here. A pair of members is compared in the methods that have both. The methods disagree on it if two put it in opposite orders, each by more than any stated margin, and it's otherwise too close to tell if one is within that margin. Signs are counted likewise. A percentage is null where the mean size is within the margin. Agreement between methods doesn't show that they're right.", "quantities": [{"quantity": "the barrier from the lowest earlier minimum on the surface to the saddle, in eV"}, {"quantity": "the largest rise on the whole way from the reactants to the products, any desorption included, in eV"}, {"quantity": "the saddle's energy from the gas, in eV"}, {"quantity": "the adsorption energy, in eV", "methods_and_checks": ["Plane-wave PAW DFT on slabs in the DFT code, with no zero-point terms. A learned potential proposed the structures, r²SCAN+rVV10 converged them, and any other method is a single point on those. This sort of step missed our check against measurements. Against 4 measured apparent activation energies, of silanes with silica's OH and of water with Al–CH₃, with zero-point terms added, r²SCAN+rVV10 was off by 0.27 eV on average (31% of their mean size), and too low in 2. On the same structures the error was 0.26 eV (30%) in HSE06-D3(BJ), 0.28 eV (33%) in rev-vdW-DF2, 0.48 eV (56%) in RPBE. Of 5 differences over 0.3 eV between those cases, r²SCAN+rVV10 had the right sign in 3, and was off by 0.45 eV (55%) on average. One reference was measured in supercritical CO₂, and one is our slope through two measured rates. No barrier of a metal precursor, or on a nitride, was checked. As a rough test of energies, one molecule's ligand exchanges in r²SCAN+rVV10 released this share of a whole cycle's measured heat, which includes the film's condensation: 72% for Al₂O₃. RPBE has no dispersion term, so can put a state that dispersion binds, as it does a large adsorbed molecule, far too high. The methods' agreement is therefore also counted without it."], "members": [{"member": "amorphous InGaZnO₄ with 6.9 OH per nm²", "note": "Its own record lists a doubt. It lies at whichever site of one amorphous patch its own search chose, so a difference from another member can be that of their sites.", "r²SCAN+rVV10": -1.08, "HSE06-D3(BJ)": -1.07, "rev-vdW-DF2": -1.06, "RPBE": -0.67}, {"member": "amorphous Ta₂O₅ with 4.7 OH per nm²", "note": "Its own record lists a doubt. A ligand on its prepared surface had taken a further hydrogen. It lies at whichever site of one amorphous patch its own search chose, so a difference from another member can be that of their sites.", "r²SCAN+rVV10": -0.79, "HSE06-D3(BJ)": -0.78, "rev-vdW-DF2": -0.73, "RPBE": -0.46, "ωB97M-V": -0.72}, {"member": "hydroxylated hexagonal La₂O₃(0001), with 10.0 OH per nm²", "note": "Its own record lists a doubt. In its adsorbed state a bond of the surface's own has already changed. Its path starts with one bond already parted, for which no saddle was located. Its barrier is out of a deeper well, in which a bond has already changed.", "r²SCAN+rVV10": -0.93, "HSE06-D3(BJ)": -0.89, "rev-vdW-DF2": -0.81, "RPBE": -0.34, "ωB97M-V": -0.87}, {"member": "hydroxylated monoclinic HfO₂(-111), with 2.3 terminal OH and 2.3 bridging OH per nm²", "note": "Its own record lists a doubt.", "r²SCAN+rVV10": -1.36, "HSE06-D3(BJ)": -1.26, "rev-vdW-DF2": -1.18, "RPBE": -0.61, "ωB97M-V": -1.34}, {"member": "hydroxylated monoclinic ZrO₂(-111), with 4.5 bridging OH per nm²", "note": "Its own record lists a doubt.", "r²SCAN+rVV10": -1.24, "HSE06-D3(BJ)": -1.18, "rev-vdW-DF2": -1.1, "RPBE": -0.54, "ωB97M-V": -1.25}, {"member": "α-cristobalite SiO₂(101) with 4.9 single silanols per nm²", "note": "Its own record lists a doubt. It counts from a metastable form of the surface, which other members may not. Its barrier is out of a deeper well, in which a bond has already changed.", "r²SCAN+rVV10": -0.79, "HSE06-D3(BJ)": -0.62, "rev-vdW-DF2": -0.64, "RPBE": -0.06, "ωB97M-V": -0.75}], "agreement": {"margin": 0.03, "all methods but RPBE": {"on_each_member's_sign": {"agree": 6, "disagree": 0}, "on_each_pair's_order": {"agree": 14, "disagree": 0, "too_close_to_tell": 1}}, "all methods": {"on_each_member's_sign": {"agree": 6, "disagree": 0}, "on_each_pair's_order": {"agree": 11, "disagree": 3, "too_close_to_tell": 1}}, "HSE06-D3(BJ) against r²SCAN+rVV10": {"on_each_member's_sign": {"agree": 6, "disagree": 0}, "on_each_pair's_order": {"agree": 14, "disagree": 0, "too_close_to_tell": 1}, "mean_difference": 0.065, "mean_absolute_difference_as_percent_of_the_mean_size": 6.3, "mean_absolute_difference_in_changes_between_members_as_percent_of_their_mean_size": 25.1}, "rev-vdW-DF2 against r²SCAN+rVV10": {"on_each_member's_sign": {"agree": 6, "disagree": 0}, "on_each_pair's_order": {"agree": 14, "disagree": 0, "too_close_to_tell": 1}, "mean_difference": 0.112, "mean_absolute_difference_as_percent_of_the_mean_size": 10.8, "mean_absolute_difference_in_changes_between_members_as_percent_of_their_mean_size": 25.1}, "ωB97M-V against r²SCAN+rVV10": {"on_each_member's_sign": {"agree": 5, "disagree": 0}, "on_each_pair's_order": {"agree": 9, "disagree": 0, "too_close_to_tell": 1}, "mean_difference": 0.036, "mean_absolute_difference_as_percent_of_the_mean_size": 3.9, "mean_absolute_difference_in_changes_between_members_as_percent_of_their_mean_size": 12.6}, "RPBE against r²SCAN+rVV10": {"on_each_member's_sign": {"agree": 6, "disagree": 0}, "on_each_pair's_order": {"agree": 11, "disagree": 3, "too_close_to_tell": 1}, "mean_difference": 0.585, "mean_absolute_difference_as_percent_of_the_mean_size": 56.7, "mean_absolute_difference_in_changes_between_members_as_percent_of_their_mean_size": 72.9}}}, {"quantity": "the reaction energy, in eV", "methods_and_checks": ["Plane-wave PAW DFT on slabs in the DFT code, with no zero-point terms. A learned potential proposed the structures, r²SCAN+rVV10 converged them, and any other method is a single point on those. This sort of step missed our check against measurements. Against 4 measured apparent activation energies, of silanes with silica's OH and of water with Al–CH₃, with zero-point terms added, r²SCAN+rVV10 was off by 0.27 eV on average (31% of their mean size), and too low in 2. On the same structures the error was 0.26 eV (30%) in HSE06-D3(BJ), 0.28 eV (33%) in rev-vdW-DF2, 0.48 eV (56%) in RPBE. Of 5 differences over 0.3 eV between those cases, r²SCAN+rVV10 had the right sign in 3, and was off by 0.45 eV (55%) on average. One reference was measured in supercritical CO₂, and one is our slope through two measured rates. No barrier of a metal precursor, or on a nitride, was checked. As a rough test of energies, one molecule's ligand exchanges in r²SCAN+rVV10 released this share of a whole cycle's measured heat, which includes the film's condensation: 72% for Al₂O₃. RPBE has no dispersion term, so can put a state that dispersion binds, as it does a large adsorbed molecule, far too high. The methods' agreement is therefore also counted without it."], "members": [{"member": "amorphous InGaZnO₄ with 6.9 OH per nm²", "note": "Its own record lists a doubt. It lies at whichever site of one amorphous patch its own search chose, so a difference from another member can be that of their sites.", "r²SCAN+rVV10": -1.04, "HSE06-D3(BJ)": -1.05, "rev-vdW-DF2": -1.03, "RPBE": -1.48}, {"member": "amorphous Ta₂O₅ with 4.7 OH per nm²", "note": "Its own record lists a doubt. A ligand on its prepared surface had taken a further hydrogen. It lies at whichever site of one amorphous patch its own search chose, so a difference from another member can be that of their sites.", "r²SCAN+rVV10": -0.69, "HSE06-D3(BJ)": -0.65, "rev-vdW-DF2": -0.69, "RPBE": -1.01, "ωB97M-V": -0.64}, {"member": "hydroxylated hexagonal La₂O₃(0001), with 10.0 OH per nm²", "note": "Its own record lists a doubt. Its barrier is out of a deeper well, in which a bond has already changed.", "r²SCAN+rVV10": -0.66, "HSE06-D3(BJ)": -0.62, "rev-vdW-DF2": -0.66, "RPBE": -1.1, "ωB97M-V": -0.67}, {"member": "hydroxylated monoclinic HfO₂(-111), with 2.3 terminal OH and 2.3 bridging OH per nm²", "note": "Its own record lists a doubt.", "r²SCAN+rVV10": -0.71, "HSE06-D3(BJ)": -0.64, "rev-vdW-DF2": -0.67, "RPBE": -0.91, "ωB97M-V": -0.71}, {"member": "hydroxylated monoclinic ZrO₂(-111), with 4.5 bridging OH per nm²", "note": "Its own record lists a doubt.", "r²SCAN+rVV10": -0.83, "HSE06-D3(BJ)": -0.75, "rev-vdW-DF2": -0.81, "RPBE": -1.41, "ωB97M-V": -0.81}, {"member": "α-cristobalite SiO₂(101) with 4.9 single silanols per nm²", "note": "Its own record lists a doubt. It counts from a metastable form of the surface, which other members may not. Its barrier is out of a deeper well, in which a bond has already changed.", "r²SCAN+rVV10": -0.66, "HSE06-D3(BJ)": -0.62, "rev-vdW-DF2": -0.6, "RPBE": -0.94, "ωB97M-V": -0.68}], "agreement": {"margin": 0.03, "all methods but RPBE": {"on_each_member's_sign": {"agree": 6, "disagree": 0}, "on_each_pair's_order": {"agree": 9, "disagree": 1, "too_close_to_tell": 5}}, "all methods": {"on_each_member's_sign": {"agree": 6, "disagree": 0}, "on_each_pair's_order": {"agree": 9, "disagree": 3, "too_close_to_tell": 3}}, "HSE06-D3(BJ) against r²SCAN+rVV10": {"on_each_member's_sign": {"agree": 6, "disagree": 0}, "on_each_pair's_order": {"agree": 9, "disagree": 0, "too_close_to_tell": 6}, "mean_difference": 0.0433, "mean_absolute_difference_as_percent_of_the_mean_size": 6.1, "mean_absolute_difference_in_changes_between_members_as_percent_of_their_mean_size": 22.2}, "rev-vdW-DF2 against r²SCAN+rVV10": {"on_each_member's_sign": {"agree": 6, "disagree": 0}, "on_each_pair's_order": {"agree": 10, "disagree": 0, "too_close_to_tell": 5}, "mean_difference": 0.0217, "mean_absolute_difference_as_percent_of_the_mean_size": 2.8, "mean_absolute_difference_in_changes_between_members_as_percent_of_their_mean_size": 17.7}, "ωB97M-V against r²SCAN+rVV10": {"on_each_member's_sign": {"agree": 5, "disagree": 0}, "on_each_pair's_order": {"agree": 5, "disagree": 0, "too_close_to_tell": 5}, "mean_difference": 0.008, "mean_absolute_difference_as_percent_of_the_mean_size": 2.8, "mean_absolute_difference_in_changes_between_members_as_percent_of_their_mean_size": 43.6}, "RPBE against r²SCAN+rVV10": {"on_each_member's_sign": {"agree": 6, "disagree": 0}, "on_each_pair's_order": {"agree": 9, "disagree": 1, "too_close_to_tell": 5}, "mean_difference": -0.377, "mean_absolute_difference_as_percent_of_the_mean_size": 49.2, "mean_absolute_difference_in_changes_between_members_as_percent_of_their_mean_size": 102.9}}}]}